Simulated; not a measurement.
{"formula": "CdC2O4·3H2O", "space_group": "P-1", "property": "spin–orbit splittings at the band edges", "method": {"name": "r²SCAN with spin–orbit coupling", "program": "dft", "known_error": "In our tests on 11 semiconductors with no atom heavier than tellurium, r²SCAN's split-off energies were typically 5% under the measured ones (in Carrier and Wei, arXiv:cond-mat/0403409), while its gaps are usually too narrow, and its spin splittings have had only one test against measurement (Sakano et al., arXiv:1205.3005)."}, "notes": ["The bands, and so the gap, were made self-consistent with spin–orbit coupling, with no atom moved.", "The crystal has an inversion, which with time reversal keeps every level twofold, so no band's spins are split.", "Coordinates of k are in the reciprocal axes of the conventional cell.", "The remaining notes are on the crystal's structure and ground state.", "The gap in r²SCAN+rVV10 is typically 20 to 30% too narrow, by our tests."], "structure": {"cell": {"a": 5.98, "b": 6.501, "c": 8.352, "alpha": 74.53, "beta": 73.57, "gamma": 80.72}, "sites": [["Cd", "2i", 0.0497, 0.2978, 0.2049], ["H", "2i", 0.0379, 0.8887, 0.1445], ["H", "2i", 0.2405, 1.0093, 0.5678], ["H", "2i", 0.2815, 0.9023, 0.1683], ["H", "2i", 0.3969, 0.8386, 0.6808], ["H", "2i", 0.388, 0.7619, 0.4148], ["H", "2i", 0.3986, 0.3041, 0.722], ["C", "2i", 0.0592, 0.3961, 0.5486], ["C", "2i", 0.4325, 0.584, 0.9414], ["O", "2i", 0.0875, 0.3937, 0.6928], ["O", "2i", 0.1183, 0.2423, 0.4771], ["O", "2i", 0.1581, -0.0133, 0.1135], ["O", "2i", 0.2215, 0.5566, 0.9622], ["O", "2i", 0.2868, 0.8551, 0.6087], ["O", "2i", 0.4318, 0.7231, 0.3034], ["O", "2i", 0.459, 0.2673, 0.1641]], "relaxed_in": "r²SCAN+rVV10", "starting_structure": "a measured one from the Crystallography Open Database"}, "values": {"r²SCAN_gap_without_the_coupling_eV": 4.06, "r²SCAN_gap_with_the_coupling_eV": 4.06, "valence_top_at": "near k = (−0.16, 0.2, 0.4)", "conduction_bottom_at": "near k = (0.13, 0.42, 0.25)", "valence_spin_splitting_meV": 0, "valence_spin_splitting_coefficient_α_eV_Å": 0, "conduction_spin_splitting_meV": 0, "conduction_spin_splitting_coefficient_α_eV_Å": 0}, "ground_state": {"method": "r²SCAN+rVV10", "program": "dft", "energy_above_hull_meV_per_atom": 37, "magnetic_order": "none"}, "notes_on_the_results": {"notes": ["Without the coupling, neither edge is a threefold level that lies clear of the other bands, so no split-off energy is given."]}, "run_times": {"this_property": ["r²SCAN single point, 2 runs (32 atoms): 7 s (40 k-points) and 16 s (140 k-points) on 16 vCPUs (AMD EPYC).", "r²SCAN single point with band energies, 3 runs (32 atoms, 40 k-points): from 9 s (bands at 15 k-points) to 24 s (bands at 84 k-points) on 16 vCPUs (AMD EPYC), summing to 48 s.", "r²SCAN+SOC single point with band energies (32 atoms, 40 k-points, with a search for the band edges over many further k-points): 20 s on 16 vCPUs (AMD EPYC).", "Together these used 24 vCPU-minutes."]}}